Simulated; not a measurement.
{"material": "amorphous Lu₀.₈B₀.₂O₁.₅ on GaN", "family": "amorphous insulators on GaN and silicon carbide", "design": {"channel": "GaN", "host": "Lu", "guest": "B", "share": 0.2, "nitrogen": 0}, "what": "one periodic stack of amorphous Lu₀.₈B₀.₂O₁.₅ and GaN(0001), with two interfaces", "formula": "Ga120Lu35B9H18N120O75", "method": "Quenched from the melt with the learned potential PET-MAD, and partly relaxed in r²SCAN with the channel's inner planes held. The barriers use this stack's line-up, HSE06 edges for the channel, and dielectric-dependent PBE0 edges for the vibrating glass. The channel is two mirrored halves, whose backs are capped with hydrogen and face each other across a gap.", "check_against_measurements": {"summary": "Barriers for holes were compared with 18 photoemission values from three groups, mostly of simple oxides on GaN. A change of insulator within one group's values was 0.63 eV off, against 1.03 eV for predicting no change, but among the metal oxides alone it was hardly better than predicting no change. Barriers for electrons failed the same check (1.6 eV off, no better than no change), and oxynitrides, the interface's own dipole and the other properties are unchecked.", "properties": {"barrier for holes": {"bar": "missed, with an error in a change of 0.63 eV, where 0.5 was allowed and predicting no change gives 1.03", "least_change_taken_as_resolved": "0.65 eV"}}, "failed": {"barrier for electrons": "an error in a change of 1.63 eV, against a bar of 0.50 and 1.60 for predicting no change"}}, "known_limit": "Against 12 measured cases on GaN and SiC, ten of this method's conduction edges were within about 0.8 eV, as often high as low. MgO's was about 3 eV too low, and that of an oxide of Al and Ti 1.5 eV too high. So a change in the barrier for electrons between insulators was no better than predicting none.", "caveats": ["By our own rule, a cell is partly crystallised if its cations' strongest Bragg peak is over half a perfect crystal's. Glassy ones have 0.15 to 0.4 of it, and some lie between.", "The hybrid's gaps of these glasses can miss those of real films by about 2 eV either way. Silica's is 9.9 eV against a measured 8.9 (Afanas'ev and Stesmans, 2000), and MgO's barriers on GaN are 2.3 eV for holes and 0.1 for electrons, against a measured 1.2 and 2.8 (Supardan and colleagues, 2019)."], "quench_ps": 13.8, "partly_crystallised": false, "strongest_bragg_peak_of_the_cations": 0.221, "barriers_ev": {"electrons": 1.976, "holes": 1.024}, "r2scan_gap_at_one_k_point_ev": 2.272, "largest_force_left_ev_angstrom": 0.074, "structure_from_learned_potential": {"lattice_angstrom": [[9.567, 5.524, 0.0], [-9.567, 5.524, 0.0], [0.0, 0.0, 45.881]], "sites_fractional": [["Ga", 0.9952, 0.5009, 0.6118], ["Ga", 0.1673, 0.8403, 0.6122], ["Ga", 0.9881, 0.9945, 0.6118], ["Ga", 0.1602, 0.3302, 0.611], ["Ga", 0.3268, 0.6663, 0.6096], ["Ga", 0.3314, 0.1689, 0.6115], ["Ga", 0.4929, 0.5014, 0.6094], ["Ga", 0.6573, 0.8287, 0.6132], ["Ga", 0.5006, 0.0028, 0.6094], ["Ga", 0.6637, 0.3379, 0.6131], ["Ga", 0.8335, 0.6692, 0.6118], ["Ga", 0.8236, 0.1643, 0.612], ["N", 0.1596, 0.6685, 0.5977], ["N", 0.3343, 0.0043, 0.5975], ["N", 0.1607, 0.1616, 0.5981], ["N", 0.3239, 0.4976, 0.5963], ["N", 0.4963, 0.8337, 0.5972], ["N", 0.4971, 0.3344, 0.5977], ["N", 0.6648, 0.6672, 0.5977], ["N", 0.8232, 0.9983, 0.5984], ["N", 0.6649, 0.1732, 0.5974], ["N", 0.8299, 0.5008, 0.598], ["N", 0.9993, 0.8353, 0.5975], ["N", 0.9917, 0.3317, 0.5983], ["Ga", 0.1653, 0.667, 0.555], ["Ga", 0.3331, 0.0005, 0.5548], ["Ga", 0.1659, 0.1656, 0.5552], ["Ga", 0.3319, 0.4994, 0.5542], ["Ga", 0.5003, 0.8333, 0.5547], ["Ga", 0.5, 0.3331, 0.555], ["Ga", 0.6671, 0.6673, 0.5551], ["Ga", 0.8318, 0.9997, 0.5553], ["Ga", 0.6671, 0.1684, 0.5548], ["Ga", 0.8328, 0.5, 0.5552], ["Ga", 0.0002, 0.8336, 0.5551], ["Ga", 0.9987, 0.3332, 0.5552], ["N", 0.0, 0.5, 0.541], ["N", 0.1667, 0.8333, 0.541], ["N", 0.0, 0.0, 0.541], ["N", 0.1667, 0.3333, 0.541], ["N", 0.3333, 0.6667, 0.541], ["N", 0.3333, 0.1667, 0.541], ["N", 0.5, 0.5, 0.541], ["N", 0.6667, 0.8333, 0.541], ["N", 0.5, 0.0, 0.541], ["N", 0.6667, 0.3333, 0.541], ["N", 0.8333, 0.6667, 0.541], ["N", 0.8333, 0.1667, 0.541], ["Ga", 0.0, 0.5, 0.4983], ["Ga", 0.1667, 0.8333, 0.4983], ["Ga", 0.0, 0.0, 0.4983], ["Ga", 0.1667, 0.3333, 0.4983], ["Ga", 0.3333, 0.6667, 0.4983], ["Ga", 0.3333, 0.1667, 0.4983], ["Ga", 0.5, 0.5, 0.4983], ["Ga", 0.6667, 0.8333, 0.4983], ["Ga", 0.5, 0.0, 0.4983], ["Ga", 0.6667, 0.3333, 0.4983], ["Ga", 0.8333, 0.6667, 0.4983], ["Ga", 0.8333, 0.1667, 0.4983], ["N", 0.1667, 0.6667, 0.4844], ["N", 0.3333, 1.0, 0.4844], ["N", 0.1667, 0.1667, 0.4844], ["N", 0.3333, 0.5, 0.4844], ["N", 0.5, 0.8333, 0.4844], ["N", 0.5, 0.3333, 0.4844], ["N", 0.6667, 0.6667, 0.4844], ["N", 0.8333, 1.0, 0.4844], ["N", 0.6667, 0.1667, 0.4844], ["N", 0.8333, 0.5, 0.4844], ["N", 0.0, 0.8333, 0.4844], ["N", 1.0, 0.3333, 0.4844], ["Ga", 0.1667, 0.6667, 0.4417], ["Ga", 0.3333, 1.0, 0.4417], ["Ga", 0.1667, 0.1667, 0.4417], ["Ga", 0.3333, 0.5, 0.4417], ["Ga", 0.5, 0.8333, 0.4417], ["Ga", 0.5, 0.3333, 0.4417], ["Ga", 0.6667, 0.6667, 0.4417], ["Ga", 0.8333, 1.0, 0.4417], ["Ga", 0.6667, 0.1667, 0.4417], ["Ga", 0.8333, 0.5, 0.4417], ["Ga", 0.0, 0.8333, 0.4417], ["Ga", 1.0, 0.3333, 0.4417], ["N", 0.0, 0.5, 0.4278], ["N", 0.1667, 0.8333, 0.4278], ["N", 0.0, 0.0, 0.4278], ["N", 0.1667, 0.3333, 0.4278], ["N", 0.3333, 0.6667, 0.4278], ["N", 0.3333, 0.1667, 0.4278], ["N", 0.5, 0.5, 0.4278], ["N", 0.6667, 0.8333, 0.4278], ["N", 0.5, 0.0, 0.4278], ["N", 0.6667, 0.3333, 0.4278], ["N", 0.8333, 0.6667, 0.4278], ["N", 0.8333, 0.1667, 0.4278], ["Ga", 0.0, 0.5, 0.3851], ["Ga", 0.1667, 0.8333, 0.3851], ["Ga", 0.0, 0.0, 0.3851], ["Ga", 0.1667, 0.3333, 0.3851], ["Ga", 0.3333, 0.6667, 0.3851], ["Ga", 0.3333, 0.1667, 0.3851], ["Ga", 0.5, 0.5, 0.3851], ["Ga", 0.6667, 0.8333, 0.3851], ["Ga", 0.5, 0.0, 0.3851], ["Ga", 0.6667, 0.3333, 0.3851], ["Ga", 0.8333, 0.6667, 0.3851], ["Ga", 0.8333, 0.1667, 0.3851], ["N", 0.1667, 0.6667, 0.3711], ["N", 0.3333, 1.0, 0.3711], ["N", 0.1667, 0.1667, 0.3711], ["N", 0.3333, 0.5, 0.3711], ["N", 0.5, 0.8333, 0.3711], ["N", 0.5, 0.3333, 0.3711], ["N", 0.6667, 0.6667, 0.3711], ["N", 0.8333, 1.0, 0.3711], ["N", 0.6667, 0.1667, 0.3711], ["N", 0.8333, 0.5, 0.3711], ["N", 0.0, 0.8333, 0.3711], ["N", 1.0, 0.3333, 0.3711], ["H", 0.3333, 1.0, 0.3489], ["H", 0.1667, 0.1667, 0.3489], ["H", 0.3333, 0.5, 0.3489], ["H", 0.5, 0.8333, 0.3489], ["H", 0.6667, 0.6667, 0.3489], ["H", 0.6667, 0.1667, 0.3489], ["H", 0.8333, 0.5, 0.3489], ["H", 0.0, 0.8333, 0.3489], ["H", 1.0, 0.3333, 0.3489], ["Ga", 0.0058, 0.5032, 0.9971], ["Ga", 0.1687, 0.8351, 0.9994], ["Ga", 0.0046, 0.0033, 0.9993], ["Ga", 0.1742, 0.3337, 0.9981], ["Ga", 0.3328, 0.6658, 0.0003], ["Ga", 0.3328, 0.1663, 0.9996], ["Ga", 0.5016, 0.5035, 0.0005], ["Ga", 0.6681, 0.833, 0.9988], ["Ga", 0.4932, 0.9983, 0.9991], ["Ga", 0.6677, 0.3367, 0.0073], ["Ga", 0.837, 0.6688, 0.9994], ["Ga", 0.8374, 0.1674, 0.0074], ["N", 0.1662, 0.6673, 0.0141], ["N", 0.3327, 0.0016, 0.0147], ["N", 0.1695, 0.169, 0.0144], ["N", 0.3352, 0.501, 0.0147], ["N", 0.503, 0.8362, 0.0133], ["N", 0.5004, 0.3341, 0.0147], ["N", 0.671, 0.6698, 0.0139], ["N", 0.8319, 0.9984, 0.0145], ["N", 0.667, 0.1667, 0.013], ["N", 0.838, 0.5007, 0.0136], ["N", 0.001, 0.8349, 0.0137], ["N", 0.0047, 0.3357, 0.0127], ["Ga", 0.1672, 0.6675, 0.0562], ["Ga", 0.3324, 0.9999, 0.0566], ["Ga", 0.167, 0.1672, 0.0563], ["Ga", 0.3334, 0.5003, 0.0566], ["Ga", 0.5004, 0.8331, 0.056], ["Ga", 0.4976, 0.3332, 0.0575], ["Ga", 0.6674, 0.6672, 0.0563], ["Ga", 0.8331, 0.9972, 0.0573], ["Ga", 0.6648, 0.1648, 0.0579], ["Ga", 0.8365, 0.5026, 0.057], ["Ga", 0.0008, 0.8339, 0.0561], ["Ga", 0.0037, 0.3365, 0.0566], ["N", 0.0, 0.5, 0.0706], ["N", 0.1667, 0.8333, 0.0706], ["N", 0.0, 0.0, 0.0706], ["N", 0.1667, 0.3333, 0.0706], ["N", 0.3333, 0.6667, 0.0706], ["N", 0.3333, 0.1667, 0.0706], ["N", 0.5, 0.5, 0.0706], ["N", 0.6667, 0.8333, 0.0706], ["N", 0.5, 0.0, 0.0706], ["N", 0.6667, 0.3333, 0.0706], ["N", 0.8333, 0.6667, 0.0706], ["N", 0.8333, 0.1667, 0.0706], ["Ga", 0.0, 0.5, 0.1132], ["Ga", 0.1667, 0.8333, 0.1132], ["Ga", 0.0, 0.0, 0.1132], ["Ga", 0.1667, 0.3333, 0.1132], ["Ga", 0.3333, 0.6667, 0.1132], ["Ga", 0.3333, 0.1667, 0.1132], ["Ga", 0.5, 0.5, 0.1132], ["Ga", 0.6667, 0.8333, 0.1132], ["Ga", 0.5, 0.0, 0.1132], ["Ga", 0.6667, 0.3333, 0.1132], ["Ga", 0.8333, 0.6667, 0.1132], ["Ga", 0.8333, 0.1667, 0.1132], ["N", 0.1667, 0.6667, 0.1272], ["N", 0.3333, 1.0, 0.1272], ["N", 0.1667, 0.1667, 0.1272], ["N", 0.3333, 0.5, 0.1272], ["N", 0.5, 0.8333, 0.1272], ["N", 0.5, 0.3333, 0.1272], ["N", 0.6667, 0.6667, 0.1272], ["N", 0.8333, 1.0, 0.1272], ["N", 0.6667, 0.1667, 0.1272], ["N", 0.8333, 0.5, 0.1272], ["N", 0.0, 0.8333, 0.1272], ["N", 1.0, 0.3333, 0.1272], ["Ga", 0.1667, 0.6667, 0.1698], ["Ga", 0.3333, 1.0, 0.1698], ["Ga", 0.1667, 0.1667, 0.1698], ["Ga", 0.3333, 0.5, 0.1698], ["Ga", 0.5, 0.8333, 0.1698], ["Ga", 0.5, 0.3333, 0.1698], ["Ga", 0.6667, 0.6667, 0.1698], ["Ga", 0.8333, 1.0, 0.1698], ["Ga", 0.6667, 0.1667, 0.1698], ["Ga", 0.8333, 0.5, 0.1698], ["Ga", 0.0, 0.8333, 0.1698], ["Ga", 1.0, 0.3333, 0.1698], ["N", 0.0, 0.5, 0.1838], ["N", 0.1667, 0.8333, 0.1838], ["N", 0.0, 0.0, 0.1838], ["N", 0.1667, 0.3333, 0.1838], ["N", 0.3333, 0.6667, 0.1838], ["N", 0.3333, 0.1667, 0.1838], ["N", 0.5, 0.5, 0.1838], ["N", 0.6667, 0.8333, 0.1838], ["N", 0.5, 0.0, 0.1838], ["N", 0.6667, 0.3333, 0.1838], ["N", 0.8333, 0.6667, 0.1838], ["N", 0.8333, 0.1667, 0.1838], ["Ga", 0.0, 0.5, 0.2264], ["Ga", 0.1667, 0.8333, 0.2264], ["Ga", 0.0, 0.0, 0.2264], ["Ga", 0.1667, 0.3333, 0.2264], ["Ga", 0.3333, 0.6667, 0.2264], ["Ga", 0.3333, 0.1667, 0.2264], ["Ga", 0.5, 0.5, 0.2264], ["Ga", 0.6667, 0.8333, 0.2264], ["Ga", 0.5, 0.0, 0.2264], ["Ga", 0.6667, 0.3333, 0.2264], ["Ga", 0.8333, 0.6667, 0.2264], ["Ga", 0.8333, 0.1667, 0.2264], ["N", 0.1667, 0.6667, 0.2404], ["N", 0.3333, 1.0, 0.2404], ["N", 0.1667, 0.1667, 0.2404], ["N", 0.3333, 0.5, 0.2404], ["N", 0.5, 0.8333, 0.2404], ["N", 0.5, 0.3333, 0.2404], ["N", 0.6667, 0.6667, 0.2404], ["N", 0.8333, 1.0, 0.2404], ["N", 0.6667, 0.1667, 0.2404], ["N", 0.8333, 0.5, 0.2404], ["N", 0.0, 0.8333, 0.2404], ["N", 1.0, 0.3333, 0.2404], ["H", 0.3333, 1.0, 0.2626], ["H", 0.1667, 0.1667, 0.2626], ["H", 0.3333, 0.5, 0.2626], ["H", 0.5, 0.8333, 0.2626], ["H", 0.6667, 0.6667, 0.2626], ["H", 0.6667, 0.1667, 0.2626], ["H", 0.8333, 0.5, 0.2626], ["H", 0.0, 0.8333, 0.2626], ["H", 1.0, 0.3333, 0.2626], ["B", 0.2116, 0.4085, 0.7168], ["O", 0.2156, 0.043, 0.7625], ["Lu", 0.1061, 0.0257, 0.8013], ["Lu", 0.0799, 0.8576, 0.7375], ["O", 0.8366, 0.8266, 0.9082], ["O", 0.3425, 0.8407, 0.7024], ["Lu", 0.1314, 0.1222, 0.673], ["Lu", 0.9152, 0.1376, 0.8208], ["Lu", 0.9892, 0.3245, 0.6771], ["O", 0.6697, 0.4515, 0.7459], ["O", 0.3885, 0.3752, 0.7728], ["O", 0.5836, 0.7174, 0.8357], ["O", 0.5321, 0.0311, 0.6498], ["O", 0.6614, 0.2211, 0.781], ["Lu", 0.3684, 0.025, 0.6808], ["O", 0.1356, 0.8496, 0.9006], ["Lu", 0.4385, 0.577, 0.8704], ["O", 0.2846, 0.6277, 0.789], ["O", 0.9116, 0.8921, 0.7176], ["O", 0.839, 0.6491, 0.9596], ["O", 0.6336, 0.8008, 0.6532], ["O", 0.9903, 0.497, 0.6536], ["O", 0.1205, 0.2899, 0.6496], ["O", 0.4367, 0.3886, 0.8483], ["O", 0.3156, 0.6476, 0.8477], ["O", 0.6598, 0.2172, 0.8993], ["Lu", 0.8338, 0.9322, 0.7556], ["O", 0.6938, 0.0636, 0.7527], ["Lu", 0.685, 0.6555, 0.9341], ["O", 0.6618, 0.5687, 0.6965], ["O", 0.5783, 0.7544, 0.7145], ["Lu", 0.8936, 0.3785, 0.8919], ["O", 0.9823, 0.3434, 0.8027], ["Lu", 0.8304, 0.3977, 0.8129], ["O", 0.2014, 0.0286, 0.7049], ["Lu", 0.4969, 0.8429, 0.937], ["Lu", 0.2391, 0.2276, 0.8659], ["O", 0.203, 0.867, 0.6519], ["Lu", 0.5188, 0.8946, 0.7281], ["O", 0.6795, 0.0174, 0.9128], ["Lu", 0.2643, 0.7576, 0.8783], ["O", 0.9384, 0.243, 0.8642], ["O", 0.132, 0.258, 0.7076], ["B", 0.6517, 0.0916, 0.6666], ["O", 0.3596, 0.1106, 0.8163], ["B", 0.2862, 0.7314, 0.7717], ["O", 0.2583, 0.3921, 0.8955], ["O", 0.6588, 0.7428, 0.7723], ["O", 0.8633, 0.3683, 0.7101], ["B", 0.7561, 0.4979, 0.7692], ["O", 0.4732, 0.9977, 0.9599], ["O", 0.1697, 0.4171, 0.7463], ["B", 0.3018, 0.001, 0.8352], ["B", 0.8643, 0.5757, 0.8654], ["B", 0.9827, 0.2035, 0.8884], ["O", 0.4759, 0.2254, 0.7129], ["Lu", 0.1931, 0.3969, 0.7915], ["O", 0.1541, 0.2305, 0.8238], ["Lu", 0.0153, 0.6831, 0.933], ["O", 0.3349, 0.669, 0.9609], ["O", 0.1716, 0.4997, 0.6996], ["O", 0.021, 0.1011, 0.8877], ["O", 0.9099, 0.939, 0.8319], ["O", 0.3178, 0.6655, 0.6492], ["B", 0.6004, 0.0751, 0.9038], ["Lu", 0.5035, 0.3717, 0.6762], ["Lu", 0.2929, 0.2154, 0.7365], ["O", 0.4181, 0.8493, 0.77], ["O", 0.6474, 0.3251, 0.8398], ["Lu", 0.9807, 0.8847, 0.873], ["O", 0.1719, 0.7225, 0.7584], ["Lu", 0.8325, 0.5243, 0.681], ["O", 0.4601, 0.4927, 0.6487], ["O", 0.8559, 0.6808, 0.8521], ["O", 0.9666, 0.251, 0.915], ["Lu", 0.4953, 0.324, 0.8094], ["O", 0.3675, 0.1998, 0.8996], ["O", 0.3436, 0.1775, 0.9601], ["O", 0.9868, 0.1063, 0.779], ["O", 0.0195, 0.5114, 0.9575], ["O", 0.6633, 0.3587, 0.654], ["O", 0.6239, 0.0851, 0.6964], ["Lu", 0.6702, 0.2498, 0.7322], ["O", 0.3433, 0.905, 0.8397], ["Lu", 0.1954, 0.5066, 0.9312], ["O", 0.4547, 0.978, 0.9022], ["Lu", 0.4574, 0.7944, 0.817], ["O", 0.9457, 0.8369, 0.7771], ["Lu", 0.7611, 0.7346, 0.8131], ["O", 0.0149, 0.6621, 0.7085], ["O", 0.8799, 0.4986, 0.7691], ["Lu", 0.0411, 0.5196, 0.739], ["Lu", 0.5572, 0.5723, 0.7413], ["O", 0.0875, 0.5749, 0.9021], ["O", 0.7863, 0.1556, 0.655], ["O", 0.6925, 0.041, 0.8052], ["O", 0.3875, 0.6895, 0.9044], ["B", 0.6793, 0.1048, 0.7811], ["Lu", 0.5736, 0.3481, 0.8807], ["O", 0.1674, 0.8422, 0.9596], ["Lu", 0.4513, 0.6378, 0.6762], ["O", 0.8558, 0.6808, 0.6517], ["Lu", 0.795, 0.7997, 0.6787], ["O", 0.7107, 0.5175, 0.796], ["O", 0.2057, 0.3565, 0.9591], ["O", 0.6726, 0.8323, 0.9574], ["O", 0.3659, 0.4535, 0.7122], ["O", 0.9922, 0.0303, 0.9617], ["O", 0.3346, 0.1779, 0.6532], ["O", 0.5474, 0.5081, 0.9033], ["O", 0.9283, 0.5106, 0.8522], ["O", 0.5184, 0.5036, 0.9614], ["Lu", 0.3647, 0.3472, 0.9332], ["O", 0.1796, 0.9903, 0.8479], ["Lu", 0.1746, 0.6899, 0.6754], ["Lu", 0.8643, 0.0089, 0.9288], ["Lu", 0.3123, 0.0143, 0.9308], ["O", 0.8112, 0.5284, 0.8936], ["O", 0.9547, 0.9727, 0.6519]]}, "structure_after_r2scan": {"lattice_angstrom": [[9.567, 5.524, 0.0], [-9.567, 5.524, 0.0], [0.0, 0.0, 45.881]], "sites_fractional": [["Ga", 0.9968, 0.5003, 0.6121], ["Ga", 0.1693, 0.8402, 0.6123], ["Ga", 0.9889, 0.9937, 0.6117], ["Ga", 0.1616, 0.3288, 0.611], ["Ga", 0.3282, 0.6655, 0.6095], ["Ga", 0.3325, 0.1682, 0.6117], ["Ga", 0.4941, 0.501, 0.6096], ["Ga", 0.6585, 0.8279, 0.6134], ["Ga", 0.5025, 0.0027, 0.6094], ["Ga", 0.6654, 0.3375, 0.6132], ["Ga", 0.8355, 0.6685, 0.6121], ["Ga", 0.8257, 0.1644, 0.6121], ["N", 0.161, 0.6682, 0.5977], ["N", 0.3362, 0.0043, 0.5974], ["N", 0.1618, 0.1606, 0.5979], ["N", 0.3252, 0.4968, 0.5962], ["N", 0.4976, 0.8333, 0.5972], ["N", 0.4984, 0.3342, 0.5978], ["N", 0.6664, 0.6667, 0.5978], ["N", 0.8241, 0.9979, 0.5984], ["N", 0.6669, 0.1731, 0.5972], ["N", 0.8315, 0.5003, 0.598], ["N", 0.0008, 0.8347, 0.5975], ["N", 0.9935, 0.3314, 0.5983], ["Ga", 0.1653, 0.6669, 0.5552], ["Ga", 0.3334, 0.0006, 0.555], ["Ga", 0.1661, 0.1654, 0.5553], ["Ga", 0.332, 0.4992, 0.5544], ["Ga", 0.5005, 0.8334, 0.5548], ["Ga", 0.5002, 0.3331, 0.5552], ["Ga", 0.6674, 0.6672, 0.5553], ["Ga", 0.8318, 0.9996, 0.5555], ["Ga", 0.6675, 0.1686, 0.5549], ["Ga", 0.833, 0.5, 0.5555], ["Ga", 0.0004, 0.8334, 0.5552], ["Ga", 0.9989, 0.3332, 0.5554], ["N", 0.0, 0.5, 0.541], ["N", 0.1667, 0.8333, 0.541], ["N", 0.0, 0.0, 0.541], ["N", 0.1667, 0.3333, 0.541], ["N", 0.3333, 0.6667, 0.541], ["N", 0.3333, 0.1667, 0.541], ["N", 0.5, 0.5, 0.541], ["N", 0.6667, 0.8333, 0.541], ["N", 0.5, 0.0, 0.541], ["N", 0.6667, 0.3333, 0.541], ["N", 0.8333, 0.6667, 0.541], ["N", 0.8333, 0.1667, 0.541], ["Ga", 0.0, 0.5, 0.4983], ["Ga", 0.1667, 0.8333, 0.4983], ["Ga", 0.0, 0.0, 0.4983], ["Ga", 0.1667, 0.3333, 0.4983], ["Ga", 0.3333, 0.6667, 0.4983], ["Ga", 0.3333, 0.1667, 0.4983], ["Ga", 0.5, 0.5, 0.4983], ["Ga", 0.6667, 0.8333, 0.4983], ["Ga", 0.5, 0.0, 0.4983], ["Ga", 0.6667, 0.3333, 0.4983], ["Ga", 0.8333, 0.6667, 0.4983], ["Ga", 0.8333, 0.1667, 0.4983], ["N", 0.1667, 0.6667, 0.4844], ["N", 0.3333, 1.0, 0.4844], ["N", 0.1667, 0.1667, 0.4844], ["N", 0.3333, 0.5, 0.4844], ["N", 0.5, 0.8333, 0.4844], ["N", 0.5, 0.3333, 0.4844], ["N", 0.6667, 0.6667, 0.4844], ["N", 0.8333, 1.0, 0.4844], ["N", 0.6667, 0.1667, 0.4844], ["N", 0.8333, 0.5, 0.4844], ["N", 0.0, 0.8333, 0.4844], ["N", 1.0, 0.3333, 0.4844], ["Ga", 0.1667, 0.6667, 0.4417], ["Ga", 0.3333, 1.0, 0.4417], ["Ga", 0.1667, 0.1667, 0.4417], ["Ga", 0.3333, 0.5, 0.4417], ["Ga", 0.5, 0.8333, 0.4417], ["Ga", 0.5, 0.3333, 0.4417], ["Ga", 0.6667, 0.6667, 0.4417], ["Ga", 0.8333, 1.0, 0.4417], ["Ga", 0.6667, 0.1667, 0.4417], ["Ga", 0.8333, 0.5, 0.4417], ["Ga", 0.0, 0.8333, 0.4417], ["Ga", 1.0, 0.3333, 0.4417], ["N", 0.0, 0.5, 0.4278], ["N", 0.1667, 0.8333, 0.4278], ["N", 0.0, 0.0, 0.4278], ["N", 0.1667, 0.3333, 0.4278], ["N", 0.3333, 0.6667, 0.4278], ["N", 0.3333, 0.1667, 0.4278], ["N", 0.5, 0.5, 0.4278], ["N", 0.6667, 0.8333, 0.4278], ["N", 0.5, 0.0, 0.4278], ["N", 0.6667, 0.3333, 0.4278], ["N", 0.8333, 0.6667, 0.4278], ["N", 0.8333, 0.1667, 0.4278], ["Ga", 0.0, 0.5, 0.3851], ["Ga", 0.1667, 0.8333, 0.3851], ["Ga", 0.0, 0.0, 0.3851], ["Ga", 0.1667, 0.3333, 0.3851], ["Ga", 0.3333, 0.6667, 0.3851], ["Ga", 0.3333, 0.1667, 0.3851], ["Ga", 0.5, 0.5, 0.3851], ["Ga", 0.6667, 0.8333, 0.3851], ["Ga", 0.5, 0.0, 0.3851], ["Ga", 0.6667, 0.3333, 0.3851], ["Ga", 0.8333, 0.6667, 0.3851], ["Ga", 0.8333, 0.1667, 0.3851], ["N", 0.1667, 0.6667, 0.3711], ["N", 0.3333, 1.0, 0.3711], ["N", 0.1667, 0.1667, 0.3711], ["N", 0.3333, 0.5, 0.3711], ["N", 0.5, 0.8333, 0.3711], ["N", 0.5, 0.3333, 0.3711], ["N", 0.6667, 0.6667, 0.3711], ["N", 0.8333, 1.0, 0.3711], ["N", 0.6667, 0.1667, 0.3711], ["N", 0.8333, 0.5, 0.3711], ["N", 0.0, 0.8333, 0.3711], ["N", 1.0, 0.3333, 0.3711], ["H", 0.3333, 1.0, 0.3489], ["H", 0.1667, 0.1667, 0.3489], ["H", 0.3333, 0.5, 0.3489], ["H", 0.5, 0.8333, 0.3489], ["H", 0.6667, 0.6667, 0.3489], ["H", 0.6667, 0.1667, 0.3489], ["H", 0.8333, 0.5, 0.3489], ["H", 0.0, 0.8333, 0.3489], ["H", 1.0, 0.3333, 0.3489], ["Ga", 0.0081, 0.5019, 0.9969], ["Ga", 0.1695, 0.834, 0.9988], ["Ga", 0.0053, 0.0028, 0.9996], ["Ga", 0.1765, 0.3323, 0.9977], ["Ga", 0.3341, 0.6648, 0.9998], ["Ga", 0.3341, 0.1642, 0.9991], ["Ga", 0.5027, 0.5019, 0.0001], ["Ga", 0.6697, 0.8313, 0.9985], ["Ga", 0.494, 0.9959, 0.9986], ["Ga", 0.6687, 0.3358, 0.0067], ["Ga", 0.8386, 0.6664, 0.9992], ["Ga", 0.8389, 0.1663, 0.0067], ["N", 0.1682, 0.667, 0.0139], ["N", 0.334, 0.9998, 0.0144], ["N", 0.1716, 0.168, 0.0144], ["N", 0.3369, 0.5003, 0.0145], ["N", 0.5046, 0.8346, 0.0132], ["N", 0.5011, 0.3325, 0.0146], ["N", 0.6727, 0.6682, 0.0137], ["N", 0.8324, 0.9971, 0.0145], ["N", 0.6679, 0.1655, 0.0128], ["N", 0.8398, 0.499, 0.0137], ["N", 0.0021, 0.8338, 0.0135], ["N", 0.0067, 0.3343, 0.0126], ["Ga", 0.1674, 0.6676, 0.0559], ["Ga", 0.3324, 0.9996, 0.0563], ["Ga", 0.1675, 0.1673, 0.0562], ["Ga", 0.3336, 0.5003, 0.0563], ["Ga", 0.5005, 0.8329, 0.0557], ["Ga", 0.4976, 0.333, 0.0571], ["Ga", 0.6676, 0.6671, 0.056], ["Ga", 0.8329, 0.997, 0.0571], ["Ga", 0.6649, 0.1646, 0.0575], ["Ga", 0.8366, 0.5023, 0.0568], ["Ga", 0.001, 0.8337, 0.0559], ["Ga", 0.004, 0.3363, 0.0563], ["N", 0.0, 0.5, 0.0706], ["N", 0.1667, 0.8333, 0.0706], ["N", 0.0, 0.0, 0.0706], ["N", 0.1667, 0.3333, 0.0706], ["N", 0.3333, 0.6667, 0.0706], ["N", 0.3333, 0.1667, 0.0706], ["N", 0.5, 0.5, 0.0706], ["N", 0.6667, 0.8333, 0.0706], ["N", 0.5, 0.0, 0.0706], ["N", 0.6667, 0.3333, 0.0706], ["N", 0.8333, 0.6667, 0.0706], ["N", 0.8333, 0.1667, 0.0706], ["Ga", 0.0, 0.5, 0.1132], ["Ga", 0.1667, 0.8333, 0.1132], ["Ga", 0.0, 0.0, 0.1132], ["Ga", 0.1667, 0.3333, 0.1132], ["Ga", 0.3333, 0.6667, 0.1132], ["Ga", 0.3333, 0.1667, 0.1132], ["Ga", 0.5, 0.5, 0.1132], ["Ga", 0.6667, 0.8333, 0.1132], ["Ga", 0.5, 0.0, 0.1132], ["Ga", 0.6667, 0.3333, 0.1132], ["Ga", 0.8333, 0.6667, 0.1132], ["Ga", 0.8333, 0.1667, 0.1132], ["N", 0.1667, 0.6667, 0.1272], ["N", 0.3333, 1.0, 0.1272], ["N", 0.1667, 0.1667, 0.1272], ["N", 0.3333, 0.5, 0.1272], ["N", 0.5, 0.8333, 0.1272], ["N", 0.5, 0.3333, 0.1272], ["N", 0.6667, 0.6667, 0.1272], ["N", 0.8333, 1.0, 0.1272], ["N", 0.6667, 0.1667, 0.1272], ["N", 0.8333, 0.5, 0.1272], ["N", 0.0, 0.8333, 0.1272], ["N", 1.0, 0.3333, 0.1272], ["Ga", 0.1667, 0.6667, 0.1698], ["Ga", 0.3333, 1.0, 0.1698], ["Ga", 0.1667, 0.1667, 0.1698], ["Ga", 0.3333, 0.5, 0.1698], ["Ga", 0.5, 0.8333, 0.1698], ["Ga", 0.5, 0.3333, 0.1698], ["Ga", 0.6667, 0.6667, 0.1698], ["Ga", 0.8333, 1.0, 0.1698], ["Ga", 0.6667, 0.1667, 0.1698], ["Ga", 0.8333, 0.5, 0.1698], ["Ga", 0.0, 0.8333, 0.1698], ["Ga", 1.0, 0.3333, 0.1698], ["N", 0.0, 0.5, 0.1838], ["N", 0.1667, 0.8333, 0.1838], ["N", 0.0, 0.0, 0.1838], ["N", 0.1667, 0.3333, 0.1838], ["N", 0.3333, 0.6667, 0.1838], ["N", 0.3333, 0.1667, 0.1838], ["N", 0.5, 0.5, 0.1838], ["N", 0.6667, 0.8333, 0.1838], ["N", 0.5, 0.0, 0.1838], ["N", 0.6667, 0.3333, 0.1838], ["N", 0.8333, 0.6667, 0.1838], ["N", 0.8333, 0.1667, 0.1838], ["Ga", 0.0, 0.5, 0.2264], ["Ga", 0.1667, 0.8333, 0.2264], ["Ga", 0.0, 0.0, 0.2264], ["Ga", 0.1667, 0.3333, 0.2264], ["Ga", 0.3333, 0.6667, 0.2264], ["Ga", 0.3333, 0.1667, 0.2264], ["Ga", 0.5, 0.5, 0.2264], ["Ga", 0.6667, 0.8333, 0.2264], ["Ga", 0.5, 0.0, 0.2264], ["Ga", 0.6667, 0.3333, 0.2264], ["Ga", 0.8333, 0.6667, 0.2264], ["Ga", 0.8333, 0.1667, 0.2264], ["N", 0.1667, 0.6667, 0.2404], ["N", 0.3333, 1.0, 0.2404], ["N", 0.1667, 0.1667, 0.2404], ["N", 0.3333, 0.5, 0.2404], ["N", 0.5, 0.8333, 0.2404], ["N", 0.5, 0.3333, 0.2404], ["N", 0.6667, 0.6667, 0.2404], ["N", 0.8333, 1.0, 0.2404], ["N", 0.6667, 0.1667, 0.2404], ["N", 0.8333, 0.5, 0.2404], ["N", 0.0, 0.8333, 0.2404], ["N", 1.0, 0.3333, 0.2404], ["H", 0.3333, 1.0, 0.2626], ["H", 0.1667, 0.1667, 0.2626], ["H", 0.3333, 0.5, 0.2626], ["H", 0.5, 0.8333, 0.2626], ["H", 0.6667, 0.6667, 0.2626], ["H", 0.6667, 0.1667, 0.2626], ["H", 0.8333, 0.5, 0.2626], ["H", 0.0, 0.8333, 0.2626], ["H", 1.0, 0.3333, 0.2626], ["B", 0.2198, 0.4061, 0.7167], ["O", 0.2247, 0.0394, 0.7623], ["Lu", 0.1148, 0.0211, 0.8011], ["Lu", 0.0849, 0.8545, 0.7374], ["O", 0.8511, 0.8218, 0.9089], ["O", 0.3514, 0.8387, 0.7015], ["Lu", 0.1302, 0.114, 0.6735], ["Lu", 0.9228, 0.133, 0.82], ["Lu", 0.9955, 0.3244, 0.6774], ["O", 0.6903, 0.457, 0.7445], ["O", 0.4049, 0.3755, 0.7719], ["O", 0.5927, 0.7145, 0.8359], ["O", 0.5367, 0.0333, 0.6495], ["O", 0.6715, 0.2245, 0.7807], ["Lu", 0.3748, 0.0247, 0.6813], ["O", 0.1433, 0.8423, 0.8997], ["Lu", 0.4462, 0.5701, 0.8698], ["O", 0.2925, 0.6282, 0.788], ["O", 0.9185, 0.8931, 0.7167], ["O", 0.8428, 0.642, 0.9596], ["O", 0.6333, 0.7977, 0.6531], ["O", 0.9936, 0.4954, 0.6536], ["O", 0.1191, 0.2821, 0.6493], ["O", 0.447, 0.3826, 0.8478], ["O", 0.3224, 0.6386, 0.8465], ["O", 0.6691, 0.2109, 0.8981], ["Lu", 0.8388, 0.9272, 0.7552], ["O", 0.6992, 0.0643, 0.7523], ["Lu", 0.6913, 0.6518, 0.9339], ["O", 0.6651, 0.5662, 0.696], ["O", 0.5857, 0.753, 0.7144], ["Lu", 0.9018, 0.3713, 0.8903], ["O", 0.994, 0.3414, 0.8021], ["Lu", 0.8447, 0.3999, 0.8122], ["O", 0.2068, 0.0256, 0.705], ["Lu", 0.5022, 0.8378, 0.9363], ["Lu", 0.2487, 0.2227, 0.8653], ["O", 0.2081, 0.8666, 0.6517], ["Lu", 0.5263, 0.8938, 0.7278], ["O", 0.6863, 0.0098, 0.9117], ["Lu", 0.2683, 0.7469, 0.8772], ["O", 0.954, 0.2391, 0.8632], ["O", 0.1365, 0.2561, 0.7073], ["B", 0.6567, 0.0928, 0.6662], ["O", 0.3718, 0.1048, 0.8158], ["B", 0.2961, 0.7341, 0.7712], ["O", 0.266, 0.3859, 0.8952], ["O", 0.6627, 0.7381, 0.7726], ["O", 0.8712, 0.3669, 0.7106], ["B", 0.7719, 0.5015, 0.7686], ["O", 0.4771, 0.9918, 0.9594], ["O", 0.1808, 0.416, 0.7464], ["B", 0.3113, 0.995, 0.8346], ["B", 0.8739, 0.5719, 0.8647], ["B", 0.9942, 0.1988, 0.8879], ["O", 0.4808, 0.2238, 0.7127], ["Lu", 0.2049, 0.3979, 0.7918], ["O", 0.1647, 0.2266, 0.8228], ["Lu", 0.0189, 0.6772, 0.9323], ["O", 0.3404, 0.6665, 0.9605], ["O", 0.182, 0.4995, 0.6993], ["O", 0.0319, 0.0957, 0.8877], ["O", 0.9191, 0.9356, 0.8315], ["O", 0.3179, 0.6609, 0.6489], ["B", 0.6084, 0.069, 0.9028], ["Lu", 0.5044, 0.3697, 0.6763], ["Lu", 0.2979, 0.212, 0.7366], ["O", 0.428, 0.8513, 0.7698], ["O", 0.6626, 0.3267, 0.8395], ["Lu", 0.9911, 0.8805, 0.8726], ["O", 0.1832, 0.7249, 0.7573], ["Lu", 0.8352, 0.5225, 0.682], ["O", 0.4607, 0.4909, 0.6487], ["O", 0.8641, 0.6773, 0.8518], ["O", 0.9746, 0.246, 0.9143], ["Lu", 0.5082, 0.3183, 0.8088], ["O", 0.3763, 0.1943, 0.8992], ["O", 0.3476, 0.1711, 0.9597], ["O", 0.9929, 0.0997, 0.7784], ["O", 0.0261, 0.509, 0.9574], ["O", 0.6654, 0.3575, 0.654], ["O", 0.6304, 0.0849, 0.696], ["Lu", 0.6763, 0.2479, 0.7319], ["O", 0.3499, 0.8965, 0.839], ["Lu", 0.2022, 0.5022, 0.9306], ["O", 0.4629, 0.9735, 0.9015], ["Lu", 0.4664, 0.7906, 0.8164], ["O", 0.9511, 0.8324, 0.7762], ["Lu", 0.7695, 0.731, 0.813], ["O", 0.0209, 0.6596, 0.7086], ["O", 0.8976, 0.5061, 0.7696], ["Lu", 0.0517, 0.5182, 0.7392], ["Lu", 0.5647, 0.5665, 0.7418], ["O", 0.0929, 0.5673, 0.9017], ["O", 0.7914, 0.1571, 0.6546], ["O", 0.7014, 0.0425, 0.8048], ["O", 0.3921, 0.6823, 0.9037], ["B", 0.6866, 0.1061, 0.7808], ["Lu", 0.5838, 0.3439, 0.8802], ["O", 0.1687, 0.8393, 0.9591], ["Lu", 0.4489, 0.6336, 0.6769], ["O", 0.8578, 0.6767, 0.6518], ["Lu", 0.7935, 0.7946, 0.6788], ["O", 0.7204, 0.5162, 0.7952], ["O", 0.2139, 0.3542, 0.959], ["O", 0.6775, 0.8288, 0.9571], ["O", 0.3728, 0.4492, 0.7119], ["O", 0.9932, 0.0344, 0.9623], ["O", 0.335, 0.1748, 0.6531], ["O", 0.5552, 0.503, 0.903], ["O", 0.9435, 0.5125, 0.8515], ["O", 0.5247, 0.4993, 0.9613], ["Lu", 0.3719, 0.342, 0.9328], ["O", 0.1892, 0.9853, 0.8472], ["Lu", 0.1783, 0.6898, 0.6755], ["Lu", 0.8713, 0.0052, 0.9279], ["Lu", 0.3187, 0.009, 0.9297], ["O", 0.8172, 0.5194, 0.8925], ["O", 0.9539, 0.9681, 0.6516]]}, "definitions": "The barrier for holes is the channel's valence edge less the insulator's, and that for electrons is the insulator's conduction edge less the channel's. By our own rule, the glass's valence edge passes over one filled level for every 20 anions, which in oxides usually puts it 0.2 to 0.7 eV under the highest, and with nitrogen can put it further. Its conduction edge passes over up to as many empty levels that are spread over fewer than ten atoms.", "run_times": ["r²SCAN and HSE06 on the channel's crystal (4 atoms): 11 s on 16 vCPUs (Intel Xeon).", "melt, quench and vibrations of the glass with PET-MAD, 6 runs (100 atoms): 1,889 to 2,321 s each on 4 vCPUs (AMD EPYC).", "r²SCAN relaxation of the glass in the DFT code, 6 runs (100 atoms): 210 to 1,220 s each on 16 vCPUs (AMD EPYC, Intel Xeon).", "levels of the glass in the DFT code, once with HSE06 and twice with dielectric-dependent PBE0, 6 runs (100 atoms): 489 to 1,561 s each on 16 vCPUs (Intel Xeon).", "melt and quench of the insulator on the channel with PET-MAD, 10 runs (287 atoms): 916 to 2,690 s each on 16 vCPUs (AMD EPYC, Intel Xeon).", "r²SCAN relaxation of the stack in the DFT code, 10 runs (377 atoms): 403 to 1,045 s each on 16 vCPUs (Intel Xeon)."]}